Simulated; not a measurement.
{"title": "Selective deposition: the packing of a layer of SiMe₂(NMe₂)₂ [bis(dimethylamino)dimethylsilane] on Cu₂O(100) with 5.6 bridging OH per nm² (a model of copper's native oxide)", "series": [{"series": "Selective deposition: a layer of SiMe₂(NMe₂)₂ [bis(dimethylamino)dimethylsilane] on each surface", "what_changes": "the surface"}, {"series": "Selective deposition: a layer of each inhibitor on Cu₂O(100) with 5.6 bridging OH per nm² (a model of copper's native oxide)", "what_changes": "the inhibitor"}], "layer": "a layer of SiC₄H₁₂N from SiMe₂(NMe₂)₂, held by Si–O bonds, in place of some of the face's H", "equation": "SiMe₂(NMe₂)₂ + H* → SiC₄H₁₂N* + C₂H₇N", "notation": "A star marks what is bound to the surface.", "method": {"slab": "The slab was cut from the bulk crystal, with 4 planes of Cu, and an H on each outer O of both sides, so that every Cu is Cu(I) with two bonds. The whole slab was relaxed, and its lower half then held. Three anneals of 1.5 ps from 550 K in r²SCAN+rVV10 found no lower form. For this record DFT relaxed all but the 56 held atoms of the slab's 120 (Cu₆₄H₁₆O₄₀), in a periodic cell of 11.96 by 11.96 Å at 90° (1.43 nm²) that is 27.5 Å high.", "dft": "Plane-wave PAW DFT, with a cutoff of 540 eV (around which the plane waves fade out), the Γ point alone, Gaussian smearing of 0.01 eV and a dipole correction. Each gas is one molecule in a box, at the same cutoff. Structures were converged on r²SCAN+rVV10's own forces, nearly always to 0.04 eV/Å, and to 0.1 unless a doubt says otherwise, by our optimiser, in which a learned potential only chooses the next point. Each energy is then a single point with a search for lower electronic states, magnetic ones included. The values in HSE06-D3(BJ), optB88-vdW and rev-vdW-DF2 are such single points on r²SCAN+rVV10's structures, and not those methods' own minima or saddles.", "form": "Its form is the product of a first reaction on the clean face: exchange of its NMe₂ with the face's O–H. Our rule on r²SCAN+rVV10's rates picked it as the likeliest to last, of the forms that were calculated.", "search": "Molecules were added one at a time, from 261 starts in all, which the potential PET-MAD (PET-MAD-S 1.6, learned from r²SCAN without spin), with D3(BJ) added, relaxed and ranked. In that search each took the lowest site that was left, and the earlier ones kept theirs, though DFT may have preferred other sites at each coverage. The best were also annealed from 450 K with a second learned potential. At each listed coverage DFT took a few steps from the best few of each search, and relaxed the lowest. A lower packing may exist."}, "known_errors": ["This method's transition states missed our check against measurements: r²SCAN+rVV10 put 18 of 19, mostly of small molecules on silicon and metals, lower against the gas than experiments do, and was off by 0.38 eV on average (76% of their mean size, or 3.7 decades in a rate at 250 °C), and rev-vdW-DF2 by 0.30 eV (59%). A second check judged r²SCAN+rVV10's mean errors by pass marks that we fixed beforehand. Its measurements are mostly of small molecules, and its desorptions mostly of weakly bound ones, near 200 K. The 55 free-energy barriers to desorption from metals were 22% off, mostly too high, which passes, but is no better than guessing one value for all (rev-vdW-DF2 was 30% off, mostly too low, and misses). Without Au and Ag r²SCAN+rVV10's error is 32%, which would miss. The 31 on bare oxides and graphite were 18% off, which passes (rev-vdW-DF2 was 29% off, and misses). The 20 prefactors of desorption were 1.5 decades off, mostly too high, which only just passes, but is no better than guessing one value for all. The 16 free-energy barriers to a first reaction on metals were 26% off, mostly too low, which misses (rev-vdW-DF2 was 26% off, mostly too low, and misses). The 14 free-energy barriers to a layer's decomposition on metals were 51% off, mostly too high, which misses, and is no better than guessing one value for all (rev-vdW-DF2 was 50% off, and misses). The worst was four times too high, in a perfect layer that left its fragments no free site, and 3 more layers gave no value. The 10 chances that a precursor reacts at a collision were 4.2 decades off, too high in 8, which misses, and is no better than guessing one value for all (rev-vdW-DF2 was 4.0 decades off, too high in 8, and misses). About half of those references are our estimates from the dose that saturates a face, whereas the calculation is for its best site. The 12 chances that H₂ or CH₄ reacts at a collision with a metal were 1.6 decades off, too high in 12, which passes (rev-vdW-DF2 was 1.0 decades off, too high in 10, and passes). The 43 full layers' densities were 27% off, which misses. On metals the outcome was right for 42 of 43 molecules that react on heating, and 18 of 27 that leave whole, which misses. Another 5 of its slowest cases hadn't ended. No rate was checked for a precursor of Mo, Ru or Hf, on a native oxide, or for any precursor on a layer.", "Of 30 random early layers that were searched again, twice as hard and from another seed, 28 (nine on conductors) were compared in r²SCAN+rVV10, as the other two had since been given another form. The full layer's count changed in 10 (36%), by one molecule in seven and by two in three, so its density is rough. At the same coverage the mean energy of adding moved by 0.05 eV on average (4% of its mean size), either way. The first molecule's moved by over 0.1 eV in five, and by 0.69 eV (32%) at most.", "A real native oxide is disordered, can have Cu(II) at its top, and has the metal beneath it. This slab has none of those, and no Cu that lacks a bond.", "Every molecule takes one form, that of the first on the clean face, and counts only if it lies about as close to the face as that. Later reactions, such as further bonds to the face or cross-links, are left out, as are the barriers to adding each molecule. The cell holds a whole number of molecules, so the density comes in steps of 0.70 per nm². A real layer has disorder and gaps that so small a cell can't show.", "Energies are electronic ones, extrapolated to no smearing, with no zero-point, thermal or entropy terms and no spin–orbit coupling. They hold for this slab and coverage, and the slab's size wasn't varied for this case.", "These are calculated steps on ideal slabs, and no forecast of whether or where a film grows, even where the methods agree. A rule that we built on such steps called 22 of 50 published cases of selective deposition rightly (44%), where always saying “no selectivity” gets 25."], "coverages": {"about": "An energy of adding is the equation's, for each molecule that was added since the row before, and is negative where that is favourable. Heights are those of each molecule's top atom above the clean face's four highest heavy atoms. The hidden share and the widest opening (a circle's diameter) are of the molecules' van der Waals spheres, seen from straight above. The spacing is the mean distance to the nearest molecule's foot. Charges are Bader's, for each molecule's largest fragment. All but the energies are r²SCAN+rVV10's.", "in_order": [{"molecules": 0, "per_nm2": 0.0, "protons_on_the_face": {"O–H": 8}, "dipole_e_Å": 0.01, "levels_from_the_vacuum_eV": {"highest_filled": -4.16, "lowest_empty": -3.01}}, {"molecules": 1, "per_nm2": 0.7, "energy_of_adding_eV": {"r²SCAN+rVV10": -1.23, "rev-vdW-DF2": -1.04, "optB88-vdW": -1.22, "HSE06-D3(BJ)": -1.37}, "bonds_to_the_face": {"Si–O": {"for_each_molecule": 1.0, "mean_Å": 1.64}}, "hydrogen_bonds": {"the face's O–H to its N": {"for_each_molecule": 1.0, "mean_Å": 2.01}}, "heights_Å": [3.9], "spacing_Å": 12.0, "hidden_share": 0.3, "widest_opening_Å": 8.7, "charge_e": 0.84, "protons_on_the_face": {"O–H": 7}, "dipole_e_Å": 0.2, "levels_from_the_vacuum_eV": {"highest_filled": -3.91, "lowest_empty": -2.76}}, {"molecules": 2, "per_nm2": 1.4, "is": "the full layer", "bonds_to_the_face": {"Si–O": {"for_each_molecule": 1.0, "mean_Å": 1.64}}, "hydrogen_bonds": {"the face's O–H to its N": {"for_each_molecule": 1.0, "mean_Å": 2.0}}, "heights_Å": [3.9, 3.9], "spacing_Å": 8.0, "hidden_share": 0.59, "widest_opening_Å": 3.9, "charge_e": 0.84, "protons_on_the_face": {"O–H": 6}, "dipole_e_Å": 0.36, "levels_from_the_vacuum_eV": {"highest_filled": -3.71, "lowest_empty": -2.55}}, {"molecules": 3, "per_nm2": 2.1, "is": "one more than the full layer", "bonds_to_the_face": {"Si–O": {"for_each_molecule": 1.0, "mean_Å": 1.65}}, "hydrogen_bonds": {"the face's O–H to its N": {"for_each_molecule": 0.3, "mean_Å": 2.25}}, "heights_Å": [4.1, 4.3, 4.7], "spacing_Å": 5.8, "hidden_share": 0.79, "widest_opening_Å": 3.5, "charge_e": 0.81, "protons_on_the_face": {"O–H": 5}, "dipole_e_Å": 0.31, "levels_from_the_vacuum_eV": {"highest_filled": -3.78, "lowest_empty": -2.61}}]}, "full_layer": {"criterion": "By our own criterion the layer is full once further molecules would each gain over 0.5 eV less than the first, on average. That is the least limit that we use.", "molecules": 2, "per_nm2": 1.4, "count_by_each_method_among_the_listed_coverages": {"r²SCAN+rVV10": 2, "rev-vdW-DF2": 2, "optB88-vdW": 2, "HSE06-D3(BJ)": 2}}, "values": [{"quantity": "the energy of adding the first molecule", "eV": {"r²SCAN+rVV10": -1.23, "rev-vdW-DF2": -1.04, "optB88-vdW": -1.22, "HSE06-D3(BJ)": -1.37}, "agreement": "The slab's 4 methods with dispersion agree on the sign, and span 0.33 eV, or 27% of r²SCAN+rVV10's value."}, {"quantity": "the mean energy of adding a molecule, up to the full layer", "eV": {"r²SCAN+rVV10": -1.29, "rev-vdW-DF2": -1.11, "optB88-vdW": -1.3, "HSE06-D3(BJ)": -1.43}, "agreement": "The slab's 4 methods with dispersion agree on the sign, and span 0.32 eV, or 25% of r²SCAN+rVV10's value."}], "structure": {"about": "The full layer as r²SCAN+rVV10 relaxed it, in Å, without the hydrogens on carbon. The vacuum lies along +z.", "cell_in_the_plane": [[11.96, 0.0], [0.0, 11.96]], "molecules": ["Si 5.84 3.32 16.58; C 4.78 1.99 17.34; C 7.60 3.21 17.17; C 4.13 5.03 17.95; N 5.17 4.90 16.93; C 6.10 6.02 17.00", "Si -0.14 8.64 16.58; C 1.63 8.74 17.17; C -1.19 9.97 17.35; C 0.12 5.93 17.00; N -0.82 7.06 16.93; C -1.86 6.93 17.95"], "atoms_of_the_face_that_they_are_bonded_to": "O 5.83 3.09 14.95; O -0.15 8.87 14.95"}, "run_times": ["search for a layer's packing with the learned potential PET-MAD and D3(BJ), 5 runs (138 to 210 atoms): 420 to 706 s each on 32 vCPUs (AMD EPYC).", "r²SCAN+rVV10 relaxation, with the learned potential PET-MAD choosing the steps, 3 runs (120 to 137 atoms): 28 to 97 s each on 16 vCPUs (AMD EPYC).", "r²SCAN+rVV10 single point, with a search for lower electronic states, 7 runs (120 to 188 atoms): 106 to 239 s each on 16 vCPUs (AMD EPYC, Intel Xeon).", "anneals by molecular dynamics, and relaxations with a learned potential, and not DFT, 4 runs (137 to 188 atoms): 125 to 144 s each on one shared H100.", "r²SCAN+rVV10 start of a relaxation, with the learned potential PET-MAD choosing the steps, 20 runs (137 to 188 atoms): 63 to 152 s each on 16 vCPUs (AMD EPYC, Intel Xeon).", "r²SCAN+rVV10 relaxation of a molecule in the DFT code, with the learned potential PET-MAD choosing the steps, 2 runs (10 to 27 atoms): 27 to 41 s each on 8 vCPUs (AMD EPYC, Intel Xeon).", "r²SCAN+rVV10 single point of a molecule in the DFT code, with a search for lower electronic states, 2 runs (10 to 27 atoms): 40 to 43 s each on 8 vCPUs (AMD EPYC, Intel Xeon).", "search for a layer's weakest molecule with the learned potential PET-MAD and D3(BJ) (156 atoms): 49 s on 16 vCPUs (AMD EPYC).", "rev-vdW-DF2 single point, with a search for lower electronic states, 4 runs (120 to 171 atoms): 51 to 118 s each on 16 vCPUs (AMD EPYC).", "optB88-vdW single point, with a search for lower electronic states, 4 runs (120 to 171 atoms): 74 to 117 s each on 16 vCPUs (AMD EPYC).", "HSE06-D3(BJ) single point, with a search for lower electronic states, 4 runs (120 to 171 atoms): 21 to 30 s each on one H200.", "rev-vdW-DF2 single point of a molecule in the DFT code, with a search for lower electronic states, 2 runs (10 to 27 atoms): 36 to 58 s each on 8 vCPUs (AMD EPYC, Intel Xeon).", "optB88-vdW single point of a molecule in the DFT code, with a search for lower electronic states, 2 runs (10 to 27 atoms): 37 to 64 s each on 8 vCPUs (AMD EPYC, Intel Xeon).", "HSE06-D3(BJ) single point of a molecule in the DFT code, with a search for lower electronic states (27 atoms): 10 s on one H200.", "HSE06-D3(BJ) single point of a molecule in the DFT code, with a search for lower electronic states (10 atoms): 39 s on 8 vCPUs (Intel Xeon)."]}